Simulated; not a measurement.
{"formula": "MgNiRh2", "space_group": "P4/mmm", "property": "magnetic moments under pressure", "method": {"name": "r²SCAN, from cells of slightly less and more volume with the shape and atoms relaxed, at 0 K", "program": "dft", "known_error": "In our tests of r²SCAN on three strongly magnetic metals, the net moment's fall with pressure was within 12% of the measured one in two of them, but three times too small in YFe₂, and in 29 crystals whose d ln m/d ln V was 1 or more, another meta-GGA found no magnetic order in half, and typically differed by a factor of two in the rest."}, "notes": ["The remaining notes are on the crystal's structure and ground state.", "r²SCAN can give a metal moments that are too large, or that the real one lacks, and can choose the wrong order."], "values": {"log_moment_slope_with_log_volume": 1.51, "hydrostatic_bulk_modulus_GPa": 174}, "structure": {"cell": {"a": 4.177, "c": 3.055}, "sites": [["Mg", "1a", 0, 0, 0], ["Ni", "1c", 0.5, 0.5, 0], ["Rh", "2e", 0, 0.5, 0.5]], "relaxed_in": "r²SCAN", "starting_structure": "a calculated one from the Alexandria database"}, "ground_state": {"method": "r²SCAN", "program": "dft", "energy_above_hull_meV_per_atom": 70, "magnetic_order": "antiferromagnetic"}, "notes_on_the_results": {"notes": ["With 2% less and more volume (steps of 0.02 in ln V), and the shape and atoms relaxed, in the same magnetic order, the pressure changes by +3.66 and −3.32 GPa, which is a bulk modulus of 174 GPa. Each 1% of volume changes a by 0.34% and c by 0.31%.", "The integral of the spin density's size, which is 0.30 μB per atom, changes by −3.15% when squeezed and by +2.88% when stretched, so d ln m/d ln V is 1.51."]}, "run_times": {"this_property": ["r²SCAN relaxation in a fixed cell, 7 runs (8 atoms, 810 k-points, spin-polarised, 1 step): 14 to 23 s each on 16 vCPUs (Intel Xeon), summing to 2.2 min."]}}